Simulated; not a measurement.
{"formula": "MnPd8Te2", "space_group": "C2/m", "property": "magnetic moments under pressure", "method": {"name": "r²SCAN, from cells of slightly less and more volume with the shape and atoms relaxed, at 0 K", "program": "dft", "known_error": "In our tests of r²SCAN on three strongly magnetic metals, the net moment's fall with pressure was within 12% of the measured one in two of them, but three times too small in YFe₂, and in 29 crystals whose d ln m/d ln V was 1 or more, another meta-GGA found no magnetic order in half, and typically differed by a factor of two in the rest."}, "notes": ["The values leave out spin–orbit coupling.", "The remaining notes are on the crystal's structure and ground state.", "r²SCAN can give a metal moments that are too large, or that the real one lacks, and can choose the wrong order."], "values": {"log_moment_slope_with_log_volume": 0.19, "hydrostatic_bulk_modulus_GPa": 97.3}, "structure": {"cell": {"a": 15.322, "b": 4.067, "c": 6.295, "beta": 109.48}, "sites": [["Mn", "2a", 0, 0, 0], ["Pd", "4i", 0.084, 0, 0.4544], ["Pd", "4i", 0.1747, 0, 0.9396], ["Pd", "4i", 0.3645, 0, 0.7991], ["Pd", "4i", 0.4639, 0, 0.2539], ["Te", "4i", 0.3084, 0, 0.338]], "relaxed_in": "r²SCAN", "starting_structure": "a calculated one from the Alexandria database"}, "ground_state": {"method": "r²SCAN", "program": "dft", "energy_above_hull_meV_per_atom": 21, "magnetic_order": "antiferromagnetic"}, "notes_on_the_results": {"notes": ["With 2% less and more volume (steps of 0.02 in ln V), and the shape and atoms relaxed, in the same magnetic order, the pressure changes by +2.14 and −1.75 GPa, which is a bulk modulus of 97.3 GPa. Each 1% of volume changes a by 0.90%, b by 0.08% and c by 0.08%, and the angles too.", "The integral of the spin density's size, which is 0.47 μB per atom, changes by −0.38% when squeezed and by +0.37% when stretched, so d ln m/d ln V is 0.19."]}, "run_times": {"this_property": ["r²SCAN relaxation in a fixed cell, 9 runs (22 atoms, 288 k-points, spin-polarised): from 99 s to 2.4 min (both of those: 3 steps) on 16 vCPUs (Intel Xeon), summing to 19 min."]}}